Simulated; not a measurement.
{"formula": "Ba2Y(CO3)2F3", "space_group": "Pbcn", "property": "infrared spectrum", "method": {"name": "r²SCAN, from the harmonic vibrations at Γ and the Born charges", "program": "dft", "known_error": "In our tests of r²SCAN on 200 measured infrared and Raman lines of 41 crystals, half of the frequencies were within 1.6% and nine in ten within 7%, soft ones worst, but no intensity was compared with a measurement."}, "notes": ["By symmetry, the optical modes are 20Ag + 22B1g + 20B2g + 22B3g, seen in Raman spectra alone; 21B1u + 19B2u + 21B3u, seen in infrared spectra alone; and 20Au, seen in neither.", "Only a few kinds of bond are examined in naming a mode's motion, so it may also stretch others.", "The lines are at their harmonic, transverse frequencies. Stability away from Γ wasn't calculated. Intensities are areas, averaged over directions and for a mole of the formula as it's written. A relative one has the largest as 100, and is null where symmetry forbids the line. Brackets give the direction of the field that is absorbed. Only the main shares of the kinetic energy are given.", "The remaining notes are on the crystal's structure and ground state.", "The gap in r²SCAN is typically 20 to 30% too narrow, by our tests."], "caution": "Some of these results are doubtful; see the notes after them.", "values": {"infrared_active_lines": 61, "strongest_line_cm-1": 1516, "its_intensity_km_per_mol": 2140, "total_intensity_km_per_mol": 8168, "highest_polar_longitudinal_frequency_cm-1": 1588, "lines": [{"frequency_cm-1": 57, "symmetry": "B1g", "relative_intensity": null, "raman_active": true, "kinetic_energy": "Ba 44%, Y 23%, O 20%"}, {"frequency_cm-1": 66, "symmetry": "Ag", "relative_intensity": null, "raman_active": true, "kinetic_energy": "Ba 44%, Y 23%, O 20%"}, {"frequency_cm-1": 68, "symmetry": "B3u (∥ a)", "relative_intensity": 0, "raman_active": false, "kinetic_energy": "Ba 63%, Y 16%"}, {"frequency_cm-1": 69, "symmetry": "Au", "relative_intensity": null, "raman_active": false, "kinetic_energy": "Ba 85%"}, {"frequency_cm-1": 71, "symmetry": "B3g", "relative_intensity": null, "raman_active": true, "kinetic_energy": "Ba 58%, O 24%"}, {"frequency_cm-1": 73, "symmetry": "B1u (∥ c)", "relative_intensity": 0, "raman_active": false, "kinetic_energy": "Ba 81%"}, {"frequency_cm-1": 80, "symmetry": "Au", "relative_intensity": null, "raman_active": false, "kinetic_energy": "Ba 59%, Y 19%"}, {"frequency_cm-1": 82, "symmetry": "B3g", "relative_intensity": null, "raman_active": true, "kinetic_energy": "Ba 77%"}, {"frequency_cm-1": 85, "symmetry": "B1g", "relative_intensity": null, "raman_active": true, "kinetic_energy": "Ba 35%, O 27%, Y 17%"}, {"frequency_cm-1": 86, "symmetry": "Ag", "relative_intensity": null, "raman_active": true, "kinetic_energy": "Ba 94%"}, {"frequency_cm-1": 88, "symmetry": "B1u (∥ c)", "relative_intensity": 0, "raman_active": false, "kinetic_energy": "Ba 58%, O 19%"}, {"frequency_cm-1": 93, "symmetry": "B2g", "relative_intensity": null, "raman_active": true, "kinetic_energy": "Ba 45%, Y 26%, O 21%"}, {"frequency_cm-1": 94, "symmetry": "B3u (∥ a)", "relative_intensity": 4, "raman_active": false, "kinetic_energy": "Ba 44%, O 26%"}, {"frequency_cm-1": 95, "symmetry": "B1u (∥ c)", "relative_intensity": 0, "raman_active": false, "kinetic_energy": "Ba 48%, O 28%, F 18%"}, {"frequency_cm-1": 98, "symmetry": "B1g", "relative_intensity": null, "raman_active": true, "kinetic_energy": "Ba 85%"}, {"frequency_cm-1": 100, "symmetry": "B3g", "relative_intensity": null, "raman_active": true, "kinetic_energy": "Ba 78%"}, {"frequency_cm-1": 100, "symmetry": "B2u (∥ b)", "relative_intensity": 0, "raman_active": false, "kinetic_energy": "Ba 97%"}, {"frequency_cm-1": 103, "symmetry": "Ag", "relative_intensity": null, "raman_active": true, "kinetic_energy": "Ba 78%"}, {"frequency_cm-1": 103, "symmetry": "B3u (∥ a)", "relative_intensity": 0, "raman_active": false, "kinetic_energy": "Ba 94%"}, {"frequency_cm-1": 104, "symmetry": "Au", "relative_intensity": null, "raman_active": false, "kinetic_energy": "Ba 83%"}, {"frequency_cm-1": 107, "symmetry": "B2g", "relative_intensity": null, "raman_active": true, "kinetic_energy": "Ba 86%"}, {"frequency_cm-1": 110, "symmetry": "B3g", "relative_intensity": null, "raman_active": true, "kinetic_energy": "Ba 58%, O 20%"}, {"frequency_cm-1": 111, "symmetry": "B1g", "relative_intensity": null, "raman_active": true, "kinetic_energy": "Ba 82%"}, {"frequency_cm-1": 115, "symmetry": "B2g", "relative_intensity": null, "raman_active": true, "kinetic_energy": "Ba 94%"}, {"frequency_cm-1": 119, "symmetry": "B2u (∥ b)", "relative_intensity": 6, "raman_active": false, "kinetic_energy": "Ba 46%, O 30%"}, {"frequency_cm-1": 122, "symmetry": "Ag", "relative_intensity": null, "raman_active": true, "kinetic_energy": "Ba 50%, O 31%"}, {"frequency_cm-1": 126, "symmetry": "Au", "relative_intensity": null, "raman_active": false, "kinetic_energy": "O 51%, Ba 32%"}, {"frequency_cm-1": 131, "symmetry": "B2u (∥ b)", "relative_intensity": 0, "raman_active": false, "kinetic_energy": "Ba 53%, O 36%"}, {"frequency_cm-1": 134, "symmetry": "B2g", "relative_intensity": null, "raman_active": true, "kinetic_energy": "Ba 56%, O 35%"}, {"frequency_cm-1": 136, "symmetry": "B3g", "relative_intensity": null, "raman_active": true, "kinetic_energy": "Y 56%, O 22%"}, {"frequency_cm-1": 138, "symmetry": "B3u (∥ a)", "relative_intensity": 0, "raman_active": false, "kinetic_energy": "O 53%, F 20%"}, {"frequency_cm-1": 139, "symmetry": "B1g", "relative_intensity": null, "raman_active": true, "kinetic_energy": "O 56%, Y 17%"}, {"frequency_cm-1": 147, "symmetry": "Ag", "relative_intensity": null, "raman_active": true, "kinetic_energy": "O 72%"}, {"frequency_cm-1": 148, "symmetry": "B3u (∥ a)", "relative_intensity": 0, "raman_active": false, "kinetic_energy": "O 60%, F 26%", "motion": "shifts CO₃ groups"}, {"frequency_cm-1": 153, "symmetry": "B1g", "relative_intensity": null, "raman_active": true, "kinetic_energy": "O 45%, F 38%"}, {"frequency_cm-1": 157, "symmetry": "B1u (∥ c)", "relative_intensity": 10, "raman_active": false, "kinetic_energy": "O 43%, Ba 32%"}, {"frequency_cm-1": 158, "symmetry": "B1g", "relative_intensity": null, "raman_active": true, "kinetic_energy": "Y 32%, F 27%, Ba 21%"}, {"frequency_cm-1": 159, "symmetry": "B2u (∥ b)", "relative_intensity": 0, "raman_active": false, "kinetic_energy": "Ba 37%, O 35%, F 21%"}, {"frequency_cm-1": 161, "symmetry": "B1u (∥ c)", "relative_intensity": 2, "raman_active": false, "kinetic_energy": "Y 40%, O 26%, F 19%"}, {"frequency_cm-1": 161, "symmetry": "Au", "relative_intensity": null, "raman_active": false, "kinetic_energy": "O 56%, Ba 28%"}, {"frequency_cm-1": 162, "symmetry": "B3u (∥ a)", "relative_intensity": 0, "raman_active": false, "kinetic_energy": "Y 43%, F 27%, Ba 24%"}, {"frequency_cm-1": 162, "symmetry": "B2g", "relative_intensity": null, "raman_active": true, "kinetic_energy": "O 76%"}, {"frequency_cm-1": 166, "symmetry": "B3g", "relative_intensity": null, "raman_active": true, "kinetic_energy": "O 57%, F 16%", "motion": "shifts CO₃ groups"}, {"frequency_cm-1": 167, "symmetry": "B2u (∥ b)", "relative_intensity": 0, "raman_active": false, "kinetic_energy": "O 60%, F 18%"}, {"frequency_cm-1": 170, "symmetry": "B3g", "relative_intensity": null, "raman_active": true, "kinetic_energy": "O 51%, Y 22%"}, {"frequency_cm-1": 171, "symmetry": "Ag", "relative_intensity": null, "raman_active": true, "kinetic_energy": "O 50%, F 19%, Ba 18%"}, {"frequency_cm-1": 171, "symmetry": "B1u (∥ c)", "relative_intensity": 0, "raman_active": false, "kinetic_energy": "O 54%"}, {"frequency_cm-1": 182, "symmetry": "Au", "relative_intensity": null, "raman_active": false, "kinetic_energy": "F 48%, O 46%"}, {"frequency_cm-1": 184, "symmetry": "B2g", "relative_intensity": null, "raman_active": true, "kinetic_energy": "O 66%, F 26%"}, {"frequency_cm-1": 187, "symmetry": "B2u (∥ b)", "relative_intensity": 0, "raman_active": false, "kinetic_energy": "O 76%", "motion": "shifts CO₃ groups"}, {"frequency_cm-1": 188, "symmetry": "B1g", "relative_intensity": null, "raman_active": true, "kinetic_energy": "F 43%, O 37%"}, {"frequency_cm-1": 189, "symmetry": "B3u (∥ a)", "relative_intensity": 0, "raman_active": false, "kinetic_energy": "O 46%, F 37%"}, {"frequency_cm-1": 191, "symmetry": "Ag", "relative_intensity": null, "raman_active": true, "kinetic_energy": "O 73%", "motion": "shifts CO₃ groups"}, {"frequency_cm-1": 195, "symmetry": "B1u (∥ c)", "relative_intensity": 0, "raman_active": false, "kinetic_energy": "F 63%, O 28%"}, {"frequency_cm-1": 200, "symmetry": "B3g", "relative_intensity": null, "raman_active": true, "kinetic_energy": "F 64%, O 28%"}, {"frequency_cm-1": 206, "symmetry": "B2g", "relative_intensity": null, "raman_active": true, "kinetic_energy": "F 43%, O 36%"}, {"frequency_cm-1": 207, "symmetry": "B3g", "relative_intensity": null, "raman_active": true, "kinetic_energy": "F 64%, O 18%"}, {"frequency_cm-1": 208, "symmetry": "Au", "relative_intensity": null, "raman_active": false, "kinetic_energy": "O 45%, F 33%"}, {"frequency_cm-1": 210, "symmetry": "B1u (∥ c)", "relative_intensity": 0, "raman_active": false, "kinetic_energy": "F 51%, O 23%, Y 20%"}, {"frequency_cm-1": 214, "symmetry": "Ag", "relative_intensity": null, "raman_active": true, "kinetic_energy": "O 60%, F 26%"}, {"frequency_cm-1": 215, "symmetry": "B2u (∥ b)", "relative_intensity": 13, "raman_active": false, "kinetic_energy": "O 57%, Y 26%"}, {"frequency_cm-1": 217, "symmetry": "Au", "relative_intensity": null, "raman_active": false, "kinetic_energy": "O 55%, F 38%"}, {"frequency_cm-1": 219, "symmetry": "B1g", "relative_intensity": null, "raman_active": true, "kinetic_energy": "O 46%, F 25%, Y 21%"}, {"frequency_cm-1": 220, "symmetry": "B3u (∥ a)", "relative_intensity": 0, "raman_active": false, "kinetic_energy": "F 84%"}, {"frequency_cm-1": 220, "symmetry": "B3u (∥ a)", "relative_intensity": 20, "raman_active": false, "kinetic_energy": "O 37%, Y 33%, F 22%"}, {"frequency_cm-1": 223, "symmetry": "B2g", "relative_intensity": null, "raman_active": true, "kinetic_energy": "O 48%, F 46%"}, {"frequency_cm-1": 227, "symmetry": "B1u (∥ c)", "relative_intensity": 3, "raman_active": false, "kinetic_energy": "F 46%, O 34%"}, {"frequency_cm-1": 228, "symmetry": "B2u (∥ b)", "relative_intensity": 8, "raman_active": false, "kinetic_energy": "F 70%"}, {"frequency_cm-1": 230, "symmetry": "Ag", "relative_intensity": null, "raman_active": true, "kinetic_energy": "F 62%, O 25%"}, {"frequency_cm-1": 231, "symmetry": "B1g", "relative_intensity": null, "raman_active": true, "kinetic_energy": "O 45%, F 45%"}, {"frequency_cm-1": 232, "symmetry": "B3g", "relative_intensity": null, "raman_active": true, "kinetic_energy": "F 52%, O 41%"}, {"frequency_cm-1": 234, "symmetry": "Ag", "relative_intensity": null, "raman_active": true, "kinetic_energy": "F 71%, Y 26%"}, {"frequency_cm-1": 235, "symmetry": "B3u (∥ a)", "relative_intensity": 5, "raman_active": false, "kinetic_energy": "O 68%, F 20%", "motion": "turns CO₃ groups"}, {"frequency_cm-1": 239, "symmetry": "B2g", "relative_intensity": null, "raman_active": true, "kinetic_energy": "F 52%, O 35%"}, {"frequency_cm-1": 239, "symmetry": "B3g", "relative_intensity": null, "raman_active": true, "kinetic_energy": "O 54%, F 38%"}, {"frequency_cm-1": 240, "symmetry": "B1g", "relative_intensity": null, "raman_active": true, "kinetic_energy": "F 42%, Y 28%, O 26%"}, {"frequency_cm-1": 243, "symmetry": "B1u (∥ c)", "relative_intensity": 0, "raman_active": false, "kinetic_energy": "O 65%, F 29%"}, {"frequency_cm-1": 247, "symmetry": "Au", "relative_intensity": null, "raman_active": false, "kinetic_energy": "O 70%, F 17%"}, {"frequency_cm-1": 248, "symmetry": "Au", "relative_intensity": null, "raman_active": false, "kinetic_energy": "O 52%, Y 23%, F 21%"}, {"frequency_cm-1": 250, "symmetry": "B2g", "relative_intensity": null, "raman_active": true, "kinetic_energy": "O 77%"}, {"frequency_cm-1": 251, "symmetry": "B3u (∥ a)", "relative_intensity": 0, "raman_active": false, "kinetic_energy": "O 45%, F 42%"}, {"frequency_cm-1": 255, "symmetry": "B1g", "relative_intensity": null, "raman_active": true, "kinetic_energy": "F 50%, O 44%"}, {"frequency_cm-1": 258, "symmetry": "B1u (∥ c)", "relative_intensity": 4, "raman_active": false, "kinetic_energy": "F 43%, O 39%, Y 16%"}, {"frequency_cm-1": 259, "symmetry": "B3g", "relative_intensity": null, "raman_active": true, "kinetic_energy": "O 81%", "motion": "turns CO₃ groups"}, {"frequency_cm-1": 262, "symmetry": "Ag", "relative_intensity": null, "raman_active": true, "kinetic_energy": "O 51%, F 47%"}, {"frequency_cm-1": 263, "symmetry": "B1u (∥ c)", "relative_intensity": 0, "raman_active": false, "kinetic_energy": "O 82%", "motion": "turns CO₃ groups"}, {"frequency_cm-1": 263, "symmetry": "B2u (∥ b)", "relative_intensity": 0, "raman_active": false, "kinetic_energy": "O 55%, F 42%"}, {"frequency_cm-1": 264, "symmetry": "Au", "relative_intensity": null, "raman_active": false, "kinetic_energy": "F 44%, O 39%"}, {"frequency_cm-1": 264, "symmetry": "B3g", "relative_intensity": null, "raman_active": true, "kinetic_energy": "O 59%, F 33%"}, {"frequency_cm-1": 270, "symmetry": "B3u (∥ a)", "relative_intensity": 0, "raman_active": false, "kinetic_energy": "O 60%, F 22%"}, {"frequency_cm-1": 271, "symmetry": "B2u (∥ b)", "relative_intensity": 0, "raman_active": false, "kinetic_energy": "F 59%, O 33%"}, {"frequency_cm-1": 271, "symmetry": "B1g", "relative_intensity": null, "raman_active": true, "kinetic_energy": "O 88%", "motion": "turns CO₃ groups"}, {"frequency_cm-1": 272, "symmetry": "B1u (∥ c)", "relative_intensity": 14, "raman_active": false, "kinetic_energy": "F 44%, O 36%, Y 18%"}, {"frequency_cm-1": 273, "symmetry": "B2g", "relative_intensity": null, "raman_active": true, "kinetic_energy": "O 52%, F 32%"}, {"frequency_cm-1": 277, "symmetry": "Au", "relative_intensity": null, "raman_active": false, "kinetic_energy": "F 74%, O 22%", "motion": "stretches Y–F"}, {"frequency_cm-1": 277, "symmetry": "B3u (∥ a)", "relative_intensity": 4, "raman_active": false, "kinetic_energy": "O 46%, F 34%"}, {"frequency_cm-1": 279, "symmetry": "B1g", "relative_intensity": null, "raman_active": true, "kinetic_energy": "O 54%, F 29%", "motion": "shifts CO₃ groups"}, {"frequency_cm-1": 282, "symmetry": "B2g", "relative_intensity": null, "raman_active": true, "kinetic_energy": "O 38%, F 30%, Y 25%"}, {"frequency_cm-1": 282, "symmetry": "Ag", "relative_intensity": null, "raman_active": true, "kinetic_energy": "O 53%, F 34%"}, {"frequency_cm-1": 284, "symmetry": "B2u (∥ b)", "relative_intensity": 6, "raman_active": false, "kinetic_energy": "F 52%, O 37%", "motion": "stretches Y–F"}, {"frequency_cm-1": 284, "symmetry": "Au", "relative_intensity": null, "raman_active": false, "kinetic_energy": "O 47%, F 34%"}, {"frequency_cm-1": 287, "symmetry": "B2g", "relative_intensity": null, "raman_active": true, "kinetic_energy": "F 71%, O 22%", "motion": "stretches Y–F"}, {"frequency_cm-1": 290, "symmetry": "B3g", "relative_intensity": null, "raman_active": true, "kinetic_energy": "O 48%, Y 26%, F 22%"}, {"frequency_cm-1": 290, "symmetry": "B3u (∥ a)", "relative_intensity": 3, "raman_active": false, "kinetic_energy": "F 60%, O 24%", "motion": "stretches Y–F"}, {"frequency_cm-1": 298, "symmetry": "Ag", "relative_intensity": null, "raman_active": true, "kinetic_energy": "O 77%, F 20%", "motion": "turns CO₃ groups"}, {"frequency_cm-1": 302, "symmetry": "B1u (∥ c)", "relative_intensity": 1, "raman_active": false, "kinetic_energy": "F 79%", "motion": "stretches Y–F"}, {"frequency_cm-1": 303, "symmetry": "B2u (∥ b)", "relative_intensity": 0, "raman_active": false, "kinetic_energy": "O 80%", "motion": "turns CO₃ groups"}, {"frequency_cm-1": 303, "symmetry": "B1g", "relative_intensity": null, "raman_active": true, "kinetic_energy": "F 69%, Y 20%", "motion": "stretches Y–F"}, {"frequency_cm-1": 307, "symmetry": "B3g", "relative_intensity": null, "raman_active": true, "kinetic_energy": "F 75%"}, {"frequency_cm-1": 323, "symmetry": "B1g", "relative_intensity": null, "raman_active": true, "kinetic_energy": "F 82%"}, {"frequency_cm-1": 335, "symmetry": "Ag", "relative_intensity": null, "raman_active": true, "kinetic_energy": "F 87%", "motion": "stretches Y–F"}, {"frequency_cm-1": 337, "symmetry": "B3u (∥ a)", "relative_intensity": 0, "raman_active": false, "kinetic_energy": "F 70%, O 27%"}, {"frequency_cm-1": 342, "symmetry": "B3g", "relative_intensity": null, "raman_active": true, "kinetic_energy": "F 63%, Y 21%"}, {"frequency_cm-1": 343, "symmetry": "B2g", "relative_intensity": null, "raman_active": true, "kinetic_energy": "F 70%, O 22%", "motion": "stretches Y–F"}, {"frequency_cm-1": 344, "symmetry": "Au", "relative_intensity": null, "raman_active": false, "kinetic_energy": "F 68%, O 25%", "motion": "stretches Y–F"}, {"frequency_cm-1": 347, "symmetry": "B2u (∥ b)", "relative_intensity": 3, "raman_active": false, "kinetic_energy": "F 87%", "motion": "stretches Y–F"}, {"frequency_cm-1": 353, "symmetry": "B1u (∥ c)", "relative_intensity": 0, "raman_active": false, "kinetic_energy": "F 55%, O 28%"}, {"frequency_cm-1": 695, "symmetry": "Ag", "relative_intensity": null, "raman_active": true, "kinetic_energy": "O 94%", "motion": "bends CO₃ groups"}, {"frequency_cm-1": 695, "symmetry": "B2u (∥ b)", "relative_intensity": 0, "raman_active": false, "kinetic_energy": "O 94%", "motion": "bends CO₃ groups"}, {"frequency_cm-1": 697, "symmetry": "Au", "relative_intensity": null, "raman_active": false, "kinetic_energy": "O 94%", "motion": "bends CO₃ groups"}, {"frequency_cm-1": 699, "symmetry": "B2g", "relative_intensity": null, "raman_active": true, "kinetic_energy": "O 93%", "motion": "bends CO₃ groups"}, {"frequency_cm-1": 699, "symmetry": "B1u (∥ c)", "relative_intensity": 0, "raman_active": false, "kinetic_energy": "O 93%", "motion": "bends CO₃ groups"}, {"frequency_cm-1": 699, "symmetry": "B1g", "relative_intensity": null, "raman_active": true, "kinetic_energy": "O 93%", "motion": "bends CO₃ groups"}, {"frequency_cm-1": 699, "symmetry": "B3u (∥ a)", "relative_intensity": 0, "raman_active": false, "kinetic_energy": "O 93%", "motion": "bends CO₃ groups"}, {"frequency_cm-1": 700, "symmetry": "B3g", "relative_intensity": null, "raman_active": true, "kinetic_energy": "O 94%", "motion": "bends CO₃ groups"}, {"frequency_cm-1": 715, "symmetry": "B3u (∥ a)", "relative_intensity": 0, "raman_active": false, "kinetic_energy": "O 91%", "motion": "bends CO₃ groups"}, {"frequency_cm-1": 716, "symmetry": "B1g", "relative_intensity": null, "raman_active": true, "kinetic_energy": "O 91%", "motion": "bends CO₃ groups"}, {"frequency_cm-1": 720, "symmetry": "B3g", "relative_intensity": null, "raman_active": true, "kinetic_energy": "O 91%", "motion": "bends CO₃ groups"}, {"frequency_cm-1": 721, "symmetry": "B1u (∥ c)", "relative_intensity": 0, "raman_active": false, "kinetic_energy": "O 91%", "motion": "bends CO₃ groups"}, {"frequency_cm-1": 723, "symmetry": "B2g", "relative_intensity": null, "raman_active": true, "kinetic_energy": "O 93%", "motion": "bends CO₃ groups"}, {"frequency_cm-1": 723, "symmetry": "Au", "relative_intensity": null, "raman_active": false, "kinetic_energy": "O 93%", "motion": "bends CO₃ groups"}, {"frequency_cm-1": 732, "symmetry": "Ag", "relative_intensity": null, "raman_active": true, "kinetic_energy": "O 91%", "motion": "bends CO₃ groups"}, {"frequency_cm-1": 732, "symmetry": "B2u (∥ b)", "relative_intensity": 0, "raman_active": false, "kinetic_energy": "O 91%", "motion": "bends CO₃ groups"}, {"frequency_cm-1": 845, "symmetry": "B1u (∥ c)", "relative_intensity": 0, "raman_active": false, "kinetic_energy": "C 79%, O 21%", "motion": "bends CO₃ groups"}, {"frequency_cm-1": 845, "symmetry": "B3g", "relative_intensity": null, "raman_active": true, "kinetic_energy": "C 79%, O 21%", "motion": "bends CO₃ groups"}, {"frequency_cm-1": 846, "symmetry": "Ag", "relative_intensity": null, "raman_active": true, "kinetic_energy": "C 79%, O 21%", "motion": "bends CO₃ groups"}, {"frequency_cm-1": 847, "symmetry": "B2u (∥ b)", "relative_intensity": 6, "raman_active": false, "kinetic_energy": "C 79%, O 21%", "motion": "bends CO₃ groups"}, {"frequency_cm-1": 851, "symmetry": "B3u (∥ a)", "relative_intensity": 2, "raman_active": false, "kinetic_energy": "C 78%, O 22%", "motion": "bends CO₃ groups"}, {"frequency_cm-1": 851, "symmetry": "B1g", "relative_intensity": null, "raman_active": true, "kinetic_energy": "C 78%, O 22%", "motion": "bends CO₃ groups"}, {"frequency_cm-1": 855, "symmetry": "B2g", "relative_intensity": null, "raman_active": true, "kinetic_energy": "C 78%, O 22%", "motion": "bends CO₃ groups"}, {"frequency_cm-1": 855, "symmetry": "Au", "relative_intensity": null, "raman_active": false, "kinetic_energy": "C 77%, O 23%", "motion": "bends CO₃ groups"}, {"frequency_cm-1": 1089, "symmetry": "B3u (∥ a)", "relative_intensity": 0, "raman_active": false, "kinetic_energy": "O 99%", "motion": "stretches C–O symmetrically"}, {"frequency_cm-1": 1090, "symmetry": "B1g", "relative_intensity": null, "raman_active": true, "kinetic_energy": "O 99%", "motion": "stretches C–O symmetrically"}, {"frequency_cm-1": 1090, "symmetry": "B1u (∥ c)", "relative_intensity": 0, "raman_active": false, "kinetic_energy": "O 99%", "motion": "stretches C–O symmetrically"}, {"frequency_cm-1": 1091, "symmetry": "B3g", "relative_intensity": null, "raman_active": true, "kinetic_energy": "O 99%", "motion": "stretches C–O symmetrically"}, {"frequency_cm-1": 1091, "symmetry": "Au", "relative_intensity": null, "raman_active": false, "kinetic_energy": "O 99%", "motion": "stretches C–O symmetrically"}, {"frequency_cm-1": 1091, "symmetry": "B2g", "relative_intensity": null, "raman_active": true, "kinetic_energy": "O 99%", "motion": "stretches C–O symmetrically"}, {"frequency_cm-1": 1092, "symmetry": "B2u (∥ b)", "relative_intensity": 0, "raman_active": false, "kinetic_energy": "O 99%", "motion": "stretches C–O symmetrically"}, {"frequency_cm-1": 1092, "symmetry": "Ag", "relative_intensity": null, "raman_active": true, "kinetic_energy": "O 99%", "motion": "stretches C–O symmetrically"}, {"frequency_cm-1": 1385, "symmetry": "Au", "relative_intensity": null, "raman_active": false, "kinetic_energy": "C 73%, O 27%", "motion": "stretches C–O antisymmetrically"}, {"frequency_cm-1": 1395, "symmetry": "B2g", "relative_intensity": null, "raman_active": true, "kinetic_energy": "C 73%, O 27%", "motion": "stretches C–O antisymmetrically"}, {"frequency_cm-1": 1396, "symmetry": "Ag", "relative_intensity": null, "raman_active": true, "kinetic_energy": "C 73%, O 27%", "motion": "stretches C–O antisymmetrically"}, {"frequency_cm-1": 1405, "symmetry": "B2u (∥ b)", "relative_intensity": 0, "raman_active": false, "kinetic_energy": "C 73%, O 27%", "motion": "stretches C–O antisymmetrically"}, {"frequency_cm-1": 1410, "symmetry": "B3u (∥ a)", "relative_intensity": 14, "raman_active": false, "kinetic_energy": "C 73%, O 27%", "motion": "stretches C–O antisymmetrically"}, {"frequency_cm-1": 1424, "symmetry": "B1u (∥ c)", "relative_intensity": 86, "raman_active": false, "kinetic_energy": "C 72%, O 27%", "motion": "stretches C–O antisymmetrically"}, {"frequency_cm-1": 1426, "symmetry": "B1g", "relative_intensity": null, "raman_active": true, "kinetic_energy": "C 72%, O 28%", "motion": "stretches C–O antisymmetrically"}, {"frequency_cm-1": 1473, "symmetry": "B3g", "relative_intensity": null, "raman_active": true, "kinetic_energy": "C 72%, O 28%", "motion": "stretches C–O antisymmetrically"}, {"frequency_cm-1": 1485, "symmetry": "B1u (∥ c)", "relative_intensity": 9, "raman_active": false, "kinetic_energy": "C 73%, O 27%", "motion": "stretches C–O antisymmetrically"}, {"frequency_cm-1": 1498, "symmetry": "Ag", "relative_intensity": null, "raman_active": true, "kinetic_energy": "C 73%, O 27%", "motion": "stretches C–O antisymmetrically"}, {"frequency_cm-1": 1501, "symmetry": "B2u (∥ b)", "relative_intensity": 50, "raman_active": false, "kinetic_energy": "C 73%, O 27%", "motion": "stretches C–O antisymmetrically"}, {"frequency_cm-1": 1506, "symmetry": "B3g", "relative_intensity": null, "raman_active": true, "kinetic_energy": "C 72%, O 28%", "motion": "stretches C–O antisymmetrically"}, {"frequency_cm-1": 1516, "symmetry": "B3u (∥ a)", "relative_intensity": 100, "raman_active": false, "kinetic_energy": "C 73%, O 27%", "motion": "stretches C–O antisymmetrically"}, {"frequency_cm-1": 1531, "symmetry": "B1g", "relative_intensity": null, "raman_active": true, "kinetic_energy": "C 73%, O 27%", "motion": "stretches C–O antisymmetrically"}, {"frequency_cm-1": 1557, "symmetry": "Au", "relative_intensity": null, "raman_active": false, "kinetic_energy": "C 72%, O 28%", "motion": "stretches C–O antisymmetrically"}, {"frequency_cm-1": 1587, "symmetry": "B2g", "relative_intensity": null, "raman_active": true, "kinetic_energy": "C 72%, O 28%", "motion": "stretches C–O antisymmetrically"}]}, "structure": {"cell": {"a": 9.467, "b": 6.96, "c": 11.805}, "sites": [["Ba", "8d", 0.1203, 0.2382, 0.0711], ["Y", "4c", 0, 0.7726, 0.25], ["C", "8d", 0.1943, 0.4795, 0.3204], ["O", "8d", 0.0894, 0.4797, 0.8862], ["O", "8d", 0.1876, 0.4562, 0.7176], ["O", "8d", 0.202, 0.1197, 0.8552], ["F", "4c", 0, 0.1003, 0.25], ["F", "8d", 0.0941, 0.1504, 0.578]], "relaxed_in": "r²SCAN", "starting_structure": "a measured one from the Crystallography Open Database"}, "ground_state": {"method": "r²SCAN", "program": "dft", "energy_above_hull_meV_per_atom": 0, "magnetic_order": "none"}, "notes_on_the_results": {"notes": ["The second strongest line, at 1424 cm⁻¹, is 86% as strong as the strongest, so a small error could make them change places.", "The Born charges, as means over directions and each element's atoms, are 2.73 for Ba, 3.64 for Y, 2.19 for C, −1.59 for O and −1.31 for F. A line's dipole needn't follow from the mean Born charges, since their principal values run from 0.33 to 3.56 for C, from −2.89 to −0.64 for O and from −1.54 to −0.84 for F."]}, "run_times": {"this_property": ["r²SCAN DFPT Γ-point phonons, permittivity and Born charges with their ground state (56 atoms, 12 k-points, further k-points of its own for the field's response): 4.3 min on 16 vCPUs (AMD EPYC)."]}}